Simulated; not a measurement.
{"formula": "Ti3MnNi2Ga3", "space_group": "P-62m", "property": "magnetic ground state among collinear orders", "method": {"name": "r²SCAN", "program": "dft", "known_error": "On metals of V to Ni other than oxides and halides in our tests, it told rightly whether a magnet has a net moment or is an antiferromagnet in 82 of 96, made strong magnets' net moments 14% too large on average, and gave moments to 13 of 22 that have no magnetic order. Its competing phases and elements may have used any of our builds. Put on one zero, their energies agreed within 0.13 meV per atom in nine of ten, but about one magnetic run in fifty ended in another state."}, "notes": ["The moments are spins alone, and a site's is that within a sphere whose radius is about 0.4 of its atom's shortest bond.", "The polarisation is averaged over about 0.1 eV.", "Moments that are too large can reverse the polarisation's sign, as they do in iron.", "In our tests r²SCAN made most magnetic metals' net moments too large, a few by over half. A weak moment can be several times too large, and even a large one may not be real."], "caution": "Some of these results are doubtful; see the notes after them.", "values": {"magnetic_order": "ferrimagnetic", "kind_of_order_is_decided_in_this_method": false, "net_moment_μB_per_formula_unit": 0.69, "magnetisation_T": 0.065, "site_moments_μB": {"Ti": 0.12, "Mn": -0.22, "Ni": 0.16}, "spin_polarisation_at_fermi_level_percent": 49, "list_of_orders": [{"order": "the ground state's order (spins opposed in all of the Mn–Ni pairs at 4.30 Å)", "energy_meV_per_magnetic_atom": 0}, {"order": "no moments", "energy_meV_per_magnetic_atom": 1.7}]}, "structure": {"cell": {"a": 7.01, "c": 2.905}, "sites": [["Ti", "3f", 0.2743, 0, 0], ["Mn", "1b", 0, 0, 0.5], ["Ni", "2c", "1/3", "2/3", 0], ["Ga", "3g", 0.6207, 0, 0.5]], "relaxed_in": "r²SCAN", "starting_structure": "a calculated one from the Alexandria database"}, "ground_state": {"method": "r²SCAN", "program": "dft", "energy_above_hull_meV_per_atom": 145}, "notes_on_the_results": {"notes": ["By their coarse meshes of k-points, the list's energies can be several meV off.", "The magnetic order is undecided, since the lowest states are too close to rank with confidence. One of them has no moments, and the values are for another. Spins are opposed in all of the Mn–Ti pairs at 2.41 Å and in none of the Ni–Ti pairs at 2.57 Å. DFT often gives a metal weak moments that the real one lacks, so this one's may not be real.", "This is the lowest state found from 15 collinear starts. The list's distances and energies, per Ti or Mn or Ni atom, are from rougher runs with fewer k-points, on the structure relaxed from parallel spins. Some spins of a parallel start turned over by themselves, so there is no relaxed parallel state to compare with."]}}